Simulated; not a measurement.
{"reaction": "Ti(OH) → Ti + OH", "what": "Loss of OH from hydroxotitanium as a radical, in the gas", "ligands": {"OH": "hydroxo"}, "about": "Each species is calculated as one uncharged molecule in vacuum, in its lowest form found, whatever its form in a real solid, liquid or vapour. Molecules are chosen to fill series, and some have never been made.", "series": ["Loss of OH from M(OH) as a radical, in the gas", "Loss of X from TiX as a radical, in the gas", "Loss of OH from Ti(OH)ₙ as a radical, in the gas"], "method": {"program": "The DFT code, in Gaussian basis sets, with all electrons and scalar relativity (X2C).", "structures": "Shapes, conformers and spins were searched with the learned potential OrbMol-v2. The lowest few of each spin were then relaxed in PBE0-D3(BJ), which also gave the harmonic vibrations. That used x2c-TZVPPall on C and H, and the energies' basis on other atoms.", "energies": "Single points on those structures, each with a search for lower electronic states, in x2c-TZVPPall (quadruple zeta from K on) with added diffuse functions, and with no counterpoise correction. Open shells are unrestricted, and so is a singlet where that lowers it. Each species has the spin that is lowest in ωB97M-V, which is the main method. ωB97M(2) is a double hybrid. Its second-order term can fail badly for a partly filled d shell, above all in the first row.", "CCSD(T)": "On restricted Hartree–Fock orbitals, in x2c-TZVPPall, plus MP2's change on going to x2c-QZVPPall with added diffuse functions. Hf to Hg instead have cc-pwCVTZ-PP and cc-pwCVQZ-PP, with core potentials. The valence is correlated, with any shells just under it, and the rest is frozen. It isn't extrapolated to a complete basis.", "thermal_terms": "An ideal gas at 1 bar, of rigid rotors with PBE0-D3(BJ)'s unscaled harmonic vibrations. The entropy of modes under about 100 cm⁻¹ is damped by Grimme's formula. Only one conformer counts, so entropies and free energies of floppy molecules are rough. All the methods share these terms, and the spin–orbit shift.", "charges_and_bond_orders": "Intrinsic charges and spin populations come from the DFT code's own form of intrinsic atomic orbitals, and bond orders are Wiberg–Mayer indices in similar orbitals.", "spin_orbit_coupling": "Only degenerate radicals' first-order lowering is counted, from their PBE0 orbitals, or for a free atom from the DFT code's built-in PBE atom."}, "check_against_measurements": "This reaction counts as unchecked, as the check had too few cases like it. On 30 measured transition metals' bond enthalpies (nearly all to F, Cl or methyl, and none of them to Zr or Hf), ωB97M-V is off by a mean of 18 kJ/mol (4.8%), and passes the marks that were set beforehand.", "check_of_the_search": "Of 139 random reactions that were searched again, with 2.5 times the effort and other random starts, 0 of 263 species and 2 of 32 saddles came out over 4 kJ/mol lower. The largest fall in a barrier was 41 kJ/mol (13%). The reaction enthalpies moved by a mean of 0.1 kJ/mol (0.04%). That leaves out 1 whose repeat hadn't ended.", "doubts": ["Some of these results are doubtful; see the notes after them."], "products_less_reactants": {"enthalpy_at_298_K_kJ_per_mol": {"ωB97M-V": 426.8, "PBE0-D3(BJ)": 459.4, "r²SCAN-D4": 491.8, "ωB97M(2)": 429.3, "CCSD(T)": 420.7}, "agreement": "The 5 values agree on its sign. They span 71 kJ/mol, or 17% of ωB97M-V's.", "its_parts_kJ_per_mol": {"ωB97M-V electronic energy": 432.2, "spin–orbit shift": -3.6, "PBE0-D3(BJ) zero-point energy": -7.6, "heating to 298 K": 5.8}, "PBE0-D3(BJ)_entropy_at_298_K_J_per_mol_K": 110, "ωB97M-V_Gibbs_energy_at_1_bar_kJ_per_mol": {"298 K": 394, "500 K": 371, "700 K": 349}, "D3(BJ)_dispersion's_part_of_PBE0's_value_kJ_per_mol": 2.2}, "the_broken_bond_in_PBE0-D3(BJ)": {"ligand": "OH", "distances_Å": {"Ti–O": 1.833}, "bond_order": 0.96, "relaxed_force_constant_N_per_m": 319, "ligand's_intrinsic_charge_e": -0.5, "ligand's_Bader_charge_e": -0.7, "electronic_energy_to_part_the_unrelaxed_fragments_kJ_per_mol": 464, "their_relaxation_afterwards_kJ_per_mol": {"the rest": 0, "the ligand": -1}}, "ceilings_on_the_rate": {"method": "A rough ceiling, as no path was searched: the equilibrium constant, times the rate at which the two products would rejoin if every collision of hard spheres 5 Å across did so, and at most kT/h. A barrier to rejoining, a change of spin or the need to line up makes the real rate lower, perhaps by powers of ten. It's the forward rate alone, in the high-pressure limit, so a small molecule at a reactor's pressure can be far slower, and a surface far faster. The rates aren't checked against measurements, and an error of 10 kJ/mol changes one 8-fold at 300 °C. The methods share their entropies, whose error can be tenfold too, and isn't in the spread.", "200 °C": {"log10_of_the_rate_per_s": {"ωB97M-V": -31.3, "PBE0-D3(BJ)": -34.9, "r²SCAN-D4": -38.5, "ωB97M(2)": -31.6, "CCSD(T)": -30.6}, "spread_across_methods_in_powers_of_ten": 7.9, "in_ωB97M-V": {"set_by": "the products' parting", "ΔH_kJ_per_mol": 428, "log10_of_the_prefactor_of_exp(−ΔH/RT)_per_s": 16.0}}, "300 °C": {"log10_of_the_rate_per_s": {"ωB97M-V": -23.1, "PBE0-D3(BJ)": -26.1, "r²SCAN-D4": -29.0, "ωB97M(2)": -23.3, "CCSD(T)": -22.5}, "spread_across_methods_in_powers_of_ten": 6.5, "in_ωB97M-V": {"set_by": "the products' parting", "ΔH_kJ_per_mol": 429, "log10_of_the_prefactor_of_exp(−ΔH/RT)_per_s": 16.0}}, "400 °C": {"log10_of_the_rate_per_s": {"ωB97M-V": -17.3, "PBE0-D3(BJ)": -19.9, "r²SCAN-D4": -22.4, "ωB97M(2)": -17.5, "CCSD(T)": -16.9}, "spread_across_methods_in_powers_of_ten": 5.5, "in_ωB97M-V": {"set_by": "the products' parting", "ΔH_kJ_per_mol": 429, "log10_of_the_prefactor_of_exp(−ΔH/RT)_per_s": 16.0}}}, "species": [{"species": "Ti(OH)", "name": "hydroxotitanium", "formula": "HOTi", "spin": "quartet", "⟨S²⟩_in_ωB97M-V": 3.753, "spins_tried": ["doublet", "quartet"], "electronic_energies_of_other_low_spins_over_this_one_kJ_per_mol": {"broken-symmetry doublet (a mixture of spins, with ⟨S²⟩ = 0.96 in ωB97M-V)": {"ωB97M-V": 6.4, "PBE0-D3(BJ)": 31.0, "r²SCAN-D4": 33.9, "ωB97M(2)": 10.5}}, "starts_relaxed": {"by the learned potential": 18, "by DFT, until clearly higher": 6}, "in_PBE0-D3(BJ)": {"bonds_to_the_centre": [{"ligand": "OH", "count": 1, "distances_Å": {"Ti–O": 1.833}, "bond_order": 0.96, "relaxed_force_constant_N_per_m": 319, "ligand's_intrinsic_charge_e": -0.5}], "centre's_charge_e": {"intrinsic": 0.5, "Bader": 0.7}, "centre's_intrinsic_spin_population": 3.01, "dipole_moment_D": 1.44, "highest_filled_level_eV": -4.72, "orbital_gap_eV": 3.23, "zero_point_energy_kJ_per_mol": 30.1, "entropy_at_298_K_J_per_mol_K": 254, "strongest_harmonic_infrared_bands_[cm⁻¹,km/mol]": [[413, 153], [686, 96], [3930, 100]], "atoms_Å": "Ti 0.000 0.000 0.000; O -0.155 -1.237 1.344; H -0.355 -1.204 2.278"}}, {"species": "Ti", "name": "titanium atom", "formula": "Ti", "spin": "triplet", "⟨S²⟩_in_ωB97M-V": 2.002, "spins_tried": ["singlet", "triplet", "quintet"], "electronic_energies_of_other_low_spins_over_this_one_kJ_per_mol": {"quintet": {"ωB97M-V": 51.4, "PBE0-D3(BJ)": 6.4, "r²SCAN-D4": -27.8, "ωB97M(2)": 74.5}, "broken-symmetry singlet (a mixture of spins, with ⟨S²⟩ = 1.00 in ωB97M-V)": {"ωB97M-V": 45.7, "PBE0-D3(BJ)": 48.2, "r²SCAN-D4": 43.3, "ωB97M(2)": 45.6}}, "in_PBE0-D3(BJ)": {"centre's_intrinsic_spin_population": 2.0, "dipole_moment_D": 0.0, "highest_filled_level_eV": -4.74, "orbital_gap_eV": 2.45, "zero_point_energy_kJ_per_mol": 0.0, "entropy_at_298_K_J_per_mol_K": 180, "atoms_Å": "Ti 0.000 0.000 0.000"}}, {"species": "OH", "name": "hydroxyl radical", "formula": "HO", "smiles": "[OH]", "spin": "doublet", "⟨S²⟩_in_ωB97M-V": 0.753}], "notes_on_the_results": {"doubts": ["In ωB97M-V the broken-symmetry doublet (a mixture of spins, with ⟨S²⟩ = 0.96 in ωB97M-V) of Ti(OH) is only 6 kJ/mol higher, which is too little to be sure of its spin.", "The methods disagree on the spin of Ti: the quintet is lower in r²SCAN-D4. Every value is for the triplet."]}, "run_times": ["search over shapes, conformers and spins, with the learned potential OrbMol-v2, 2 runs (2 to 3 atoms): 12 to 14 s each on 4 vCPUs (AMD EPYC, Intel Xeon).", "PBE0-D3(BJ) relaxations and vibrations, in the DFT code, 3 runs (1 to 3 atoms): 5 to 791 s each on 4 vCPUs (AMD EPYC).", "single points in four functionals, with PBE0's charges and bond orders, in the DFT code, 6 runs (1 to 3 atoms): 8 to 136 s each on 4 vCPUs (AMD EPYC).", "CCSD(T) in a triple-zeta basis, and MP2 in a quadruple-zeta one, in the DFT code, 3 runs (1 to 3 atoms): 3 to 114 s each on 4 vCPUs (AMD EPYC).", "PBE0-D3(BJ) single points of the two unrelaxed fragments, in the DFT code (1 atoms): 11 s on 4 vCPUs (AMD EPYC)."]}